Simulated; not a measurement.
{"formula": "Mn2Pd7Cu2", "space_group": "Imm2", "property": "magnetocrystalline anisotropy and orbital moments", "method": {"name": "r²SCAN with spin–orbit coupling, in the projected form, by second variation, summed by tetrahedra, without the spins' canting", "program": "dft", "known_error": "On 20 ferromagnetic metals in our tests, given their measured structures and orders, it had the measured easy direction for 16 and the anisotropy constant within a factor of two for 10, but another order can reverse its sign. r²SCAN has no unique form for spins that can tilt. On 60 random magnets with small cells, in the DFT code but with smearing, older PAW data and coarser k-meshes, the spin–orbit part in its multicollinear form, which we trust less, differed from the projected form's by a median of 21%, and had the other sign for 6."}, "notes": ["These values belong to the calculated collinear order, which may well not be the real one, and another order would have others.", "In the calculated order, spins are opposed in all of the Mn–Mn pairs at 4.12 Å and in none at 4.22 Å. The real crystal's pattern can be another.", "The anisotropy is for 0 K, and includes the dipolar energy. We haven't tested the orbital moments against measurements.", "An element's sites are numbered as they come in the structure.", "The remaining notes are on the crystal's structure and ground state.", "r²SCAN can give a metal moments that are too large, or that the real one lacks, and can choose the wrong order."], "structure": {"cell": {"a": 4.224, "b": 11.161, "c": 6.834}, "sites": [["Mn", "4d", 0, 0.2095, 0], ["Pd", "2a", 0, 0, 0.1624], ["Pd", "4d", 0, 0.1396, 0.4937], ["Pd", "4d", 0, 0.3498, 0.7077], ["Pd", "4d", 0, 0.3621, 0.2926], ["Cu", "2a", 0, 0, 0.7906], ["Cu", "2b", 0, 0.5, 0.9908]], "relaxed_in": "r²SCAN", "starting_structure": "a calculated one from the Alexandria database"}, "values": {"anisotropy_constant_MJ_per_m3": 0.21, "anisotropy_energy_meV_per_magnetic_atom": 0.11, "easy_axis": "b", "hard_axis": "c", "direction_is_clear_of_the_k_point_error": true, "orbital_moments_μB": {"spins along b": {"Mn": 0.018, "Pd2": -0.002, "Pd4": -0.001}, "spins along a": {"Mn": 0.02, "Pd2": 0.0, "Pd4": 0.006}}}, "ground_state": {"method": "r²SCAN", "program": "dft", "energy_above_hull_meV_per_atom": 95, "magnetic_order": "antiferromagnetic"}, "notes_on_the_results": {"notes": ["Spin–orbit coupling is added to the collinear state by second variation. In r²SCAN the spin moments within atomic spheres are Mn ±4.04, Pd2 ±0.04 μB.", "The easiest direction is b. Spins along a cost 0.105 meV per magnetic atom more, and along c, the hardest, 0.286. The barrier between the first two is K = 0.210 MJ/m³, to within about 0.039 from the k-points and how they are summed.", "In meV per magnetic atom, the energy along a less that along b is made of +0.148 from spin–orbit coupling in second variation with smearing, −0.019 from removing the smearing and −0.024 from the dipolar fields between the atoms (without a sample's shape). Half the change in each element's spin–orbit energy is Mn −0.035, Pd +0.125, Cu +0.048. That splits what two elements cause together equally between them, and would add up to the first part if second order were exact.", "Orbital moments are means over a site's atoms, projected on orthogonalised (Löwdin) atomic orbitals, in second variation, and positive where parallel to the atom's spin.", "The dipolar part is summed over the spin density of the run without spin–orbit coupling. It leaves out each atom's field on itself, taking an atom to be all the points that lie nearest to it. With touching spheres as the atoms, it would be −0.023 meV per magnetic atom, in place of −0.024.", "In its projected form, r²SCAN sees the spin density only along the direction that is being tested, so a tilt of the spins away from that direction has no exchange field. Symmetry lets the spins cant when they lie along some of these directions. The projected form leaves out the energy of that canting, which can exceed the whole anisotropy, and reverse its sign.", "The finest k-mesh has 8,748 points. The directions' energies are summed on it by tetrahedra, which have no smearing but converge more slowly with the k-mesh. The density, the spin and orbital moments and the elements' shares have a Gaussian smearing of 0.1 eV. The PAW data and the cutoff, of 528 eV, are the defaults of the DFT code."]}, "run_times": {"this_property": ["r²SCAN single point (11 atoms, 324 k-points, spin-polarised): 52 s on 8 vCPUs (Intel Xeon).", "NumPy and SciPy, dipolar sum over the spin density: 5 s on 8 vCPUs (Intel Xeon).", "r²SCAN single point with force-theorem magnetic anisotropy, continued from the converged state, 2 runs (11 atoms, 324 k-points, spin-polarised): 9.8 min (2,592-point k-mesh for the non-self-consistent bands) and 27 min (8,748-point k-mesh for the non-self-consistent bands) on 8 vCPUs (Intel Xeon).", "Together these used 5.0 vCPU-hours."]}}